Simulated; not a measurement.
{"formula": "EuGa2Se4", "space_group": "Fddd", "property": "relaxed structure and ground state", "method": {"name": "RPBE", "program": "dft", "in_general": "The crystal is relaxed with density functional theory in a plane-wave PAW code, using RPBE, a GGA functional, with spin. DFT starts from a learned potential's guess (PET-MAD or PET-OMat) where that lies near the starting structure, and from the starting structure too where the guess goes far. A few collinear magnetic orders are tried wherever a moment survives, and the relaxation keeps the starting symmetry unless such an order lowers it. All this is at 0 K, for perfectly ordered crystals, without zero-point energy, spin–orbit coupling, a Hubbard U or long-range dispersion forces."}, "notes": ["Eu's 4f electrons are in the valence. Functionals often place such levels poorly, and we haven't tested RPBE on them."], "caution": "Some of these results are doubtful; see the notes after them.", "structure": {"origin_choice": 2, "cell": {"a": 13.098, "b": 21.924, "c": 22.353}, "sites": [["Eu", "8a", 0.125, 0.125, 0.125], ["Eu", "8b", 0.125, 0.125, 0.625], ["Eu", "16g", 0.125, 0.125, 0.3734], ["Ga", "32h", 0.0853, 0.3035, 0.2498], ["Ga", "32h", 0.1227, 0.2627, 0.7505], ["Se", "32h", 0.0012, 0.25, 0.3339], ["Se", "32h", 0.0012, 0.2502, 0.6665], ["Se", "32h", 0.0021, 0.345, 0.499], ["Se", "32h", 0.0169, 0.0794, 0.7511]], "relaxed_in": "RPBE", "starting_structure": "a measured one from the Crystallography Open Database", "before_relaxation": {"space_group": "Fddd", "origin_choice": 2, "cell": {"a": 12.736, "b": 21.336, "c": 21.579}, "sites": [["Eu", "8a", 0.125, 0.125, 0.125], ["Eu", "8b", 0.125, 0.125, 0.625], ["Eu", "16g", 0.125, 0.125, 0.3731], ["Ga", "32h", 0.0842, 0.3044, 0.2498], ["Ga", "32h", 0.1233, 0.2614, 0.7506], ["Se", "32h", 0.0012, 0.2502, 0.3352], ["Se", "32h", 0.0014, 0.2502, 0.665], ["Se", "32h", 0.0008, 0.3432, 0.4986], ["Se", "32h", 0.0148, 0.0813, 0.751]]}}, "values": {"volume_Å3_per_atom": 28.66, "density_g_per_cm3": 5.03, "formation_energy_eV_per_atom": -0.992, "band_gap_eV": 0.32, "least_direct_gap_eV": 0.32, "magnetic_order": "ferrimagnetic", "net_spin_moment_μB_per_formula_unit": 0.0, "largest_atomic_spin_moment_μB": 6.9}, "measured": ["Measured at an unlisted temperature: a = 12.736 Å, b = 21.336 Å and c = 21.579 Å (Revue de Chimie Minerale 18, 277, 1981; COD 1537039). The relaxed volume is 9.5% larger. In the measured cell, the relaxed fractional coordinates put every atom within 0.05 Å of its measured place."], "notes_on_the_results": {"notes": ["Relaxed EuGa₂Se₄: space group Fddd, 56 atoms in the primitive cell, 28.66 Å³ per atom, 5.03 g/cm³", "Neighbours: Eu1, Eu2 and Eu3 have 8 Se at 3.30 to 3.34 Å. Ga1 and Ga2 have 4 Se at 2.44 to 2.48 Å [GaSe₄, with angles of 98 to 123°]. Se1 and Se2 have 2 Ga at 2.47 to 2.48 Å (82° apart) and 2 Eu at 3.30 to 3.34 Å. Se3 and Se4 have 2 Ga at 2.44 to 2.48 Å (112° apart) and 2 Eu at 3.30 to 3.31 Å. The shortest Ga–Ga distance is 3.24 Å.", "Formation energy: −0.992 eV per atom, from hcp Eu (space group P6_3/mmc, ferromagnetic in RPBE; RPBE puts this form 24 meV per atom lower than bcc Eu), α-Ga (space group Cmce) and trigonal Se (space group P3_121).", "Magnetism: undecided, since the lowest states are too close to rank with confidence. One has a net moment of 1.8 μB per formula unit, and the results here are for another, which is ferrimagnetic, with no net moment. Its opposed Eu moments are equal, as in an antiferromagnet, and it counts as ferrimagnetic only because no symmetry relates their sites. Spins are opposed in all of the Eu1–Eu3 pairs at 5.55 Å and in all of the Eu2–Eu3 pairs at 5.62 Å. The pairs that Se bridges at over 140° are Eu–Se–Eu at 6.38 Å (147 to 148°), all opposed. The moments within atomic spheres, whose radii are about 0.4 of each atom's shortest bond and so grow with it, are Eu1 6.90, Eu2 6.90, Eu3 −6.90 μB.", "This is the lowest state found from 46 collinear starts. On the structure relaxed from parallel spins, rougher runs with fewer k-points give the states these energies in meV per Eu, by the share of pairs that are opposed: all of Eu1–Eu3 at 5.55 Å, all of Eu2–Eu3 at 5.62 Å, half of Eu1–Eu3 at 6.38 Å, half of Eu2–Eu3 at 6.38 Å and all of Eu1–Eu2 at 6.55 Å, −0.3; this order (all of Eu1–Eu3 at 5.55 Å, all of Eu2–Eu3 at 5.62 Å, all of Eu1–Eu3 at 6.38 Å, all of Eu2–Eu3 at 6.38 Å and none of Eu1–Eu2 at 6.55 Å), −0.2; all of Eu1–Eu3 at 5.55 Å, all of Eu2–Eu3 at 5.62 Å, half of Eu1–Eu3 at 6.38 Å, half of Eu2–Eu3 at 6.38 Å and none of Eu1–Eu2 at 6.55 Å, −0.2; parallel, 0. With the full k-points, and relaxed only where that promised a gain, this state lies 0.2 meV per Eu below parallel spins. Relaxing this order promised next to no gain, so its structure is the one to which the parallel start relaxed. The order that is lowest in the list has no final run to set against this one, so the pattern of the opposed spins is in doubt. In the rougher runs, an opposed order at −0.2 meV per Eu has a gap in RPBE that is 0.07 eV wider than parallel spins'. The list leaves out further states, from −0.2 up.", "Band gap (RPBE): 0.32 eV, direct, at Γ. Both edges belong to the spin of the negative moments."], "on_the_method": {"caveats": ["Relaxing this order promised next to no gain, so its structure is the one to which the parallel start relaxed. The order that is lowest in the list has no final run to set against this one, so the pattern of the opposed spins is in doubt."]}}, "run_times": {"this_calculation": ["The learned potential PET-OMat, first guess at the structure, which DFT may not use (56 atoms): 11 s on 4 vCPUs (AMD EPYC).", "RPBE single point, 51 runs (spin-polarised): from 22 s (56 atoms, 2×2×2 k-mesh, light settings) to 3.5 min (112 atoms, 4 k-points, light settings) on 16 vCPUs, summing to 38 min.", "RPBE relaxation (56 atoms, 16 k-points, spin-polarised, 6 steps): 83 s on 16 vCPUs (AMD EPYC).", "RPBE single point with band energies, 3 runs (56 atoms, 3×3×3 k-mesh, spin-polarised): from 1.8 min (bands at 12 k-points) to 3.4 min (bands at 38 k-points) on 16 vCPUs (AMD EPYC), summing to 7.6 min.", "Together these used 13 vCPU-hours."]}}